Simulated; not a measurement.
{"formula": "Ag2F", "space_group": "P-3m1", "property": "relaxed structure and formation energy", "method": {"name": "r²SCAN", "program": "dft", "known_error": "On oxides and halides in our tests, it missed measured formation enthalpies by 0.07 eV per atom and volumes by 1% on average. Its competing phases and elements may have used one too. Put on one zero, their energies agreed within 0.13 meV per atom in nine of ten, but about one magnetic run in fifty ended in another state."}, "notes": ["A learned potential took the relaxation's first steps, and DFT finished it. No distortion of lower symmetry was looked for, except any that an order of spins or orbitals brings, so the crystal may be unstable against one.", "The hull is built from a list of measured and predicted phases of these elements, in the same method. Most of those were relaxed by a learned potential and then loosely by DFT, which in a few left the potential's cell as it was.", "In our tests the cohesive energies of 22 transition metals missed by 0.4 eV per atom on average, and a compound carries its elements' errors in proportion.", "The states at the Fermi level are averaged over about 0.1 eV.", "The formation energy is relative to fcc Ag and F₂ molecules.", "Our list of phases has no other structure of this formula, so none was compared."], "structure": {"cell": {"a": 2.995, "c": 5.723}, "sites": [["Ag", "2d", "1/3", "2/3", 0.3068], ["F", "1a", 0, 0, 0]], "relaxed_in": "r²SCAN", "before_relaxation": {"source": "a measured one from the Crystallography Open Database", "space_group": "P-3m1", "cell": {"a": 2.977, "c": 5.688}, "sites": [["Ag", "2d", "1/3", "2/3", 0.3049], ["F", "1a", 0, 0, 0]]}}, "values": {"formation_energy_eV_per_atom": -0.847, "energy_above_hull_meV_per_atom": 0, "cohesive_energy_eV_per_atom": 3.05, "band_gap_eV": 0.0, "states_at_fermi_level_per_eV_per_atom": 0.11, "unenhanced_sommerfeld_coefficient_mJ_per_K2_per_mol_of_atoms": 0.26, "density_g_per_cm3": 8.77, "volume_Å3_per_atom": 14.82, "magnetic_order": "none", "dimensions_of_bonding": 3, "is_polar": false, "nearest_neighbours_Å": {"Ag–F": 2.46}, "neighbours": {"Ag": "3 F at 2.46 Å and 9 Ag (3 at 2.81 and 6 at 2.99 Å)", "F": "6 Ag at 2.46 Å"}, "lowest_mixture_of_other_formulas": [{"formula": "Ag3F2", "space_group": "C2/m", "share_of_atoms": 0.833, "formation_energy_eV_per_atom": -0.974, "structure_is_from": "our own calculations"}, {"formula": "Ag", "share_of_atoms": 0.167}], "energy_above_that_mixture_meV_per_atom": -35}, "measured": ["Measured at an unlisted temperature: a = 2.977 Å and c = 5.688 Å (Williams, Journal of Physics Condensed Matter, 1989; COD 1509798). The relaxed volume is 1.8% larger. In the measured cell, the relaxed fractional coordinates put every atom within 0.02 Å of its measured place.", "The measured linear thermal expansion is about 23 × 10⁻⁶/K, at room temperature, by neutron powder diffraction (Williams, Journal of Physics: Condensed Matter, 1989).", "The measured superconducting critical temperature is 0.066 K (quoted by Yoshida et al., arXiv:0805.3749, 2008).", "The measured Sommerfeld coefficient is 0.62 mJ/K² per mole of formula units (quoted by Yoshida et al., arXiv:0805.3749, 2008).", "Measured: Sommerfeld coefficient 0.207 mJ/(K² mol of atoms).", "Measured: band gap 0 eV (hexagonal, a metal, no gap).", "Measured: density 8.6 g/cm³ (298 K).", "Measured: density 8.57 g/cm³.", "Measured: formation enthalpy -211 kJ/mol (298.15 K).", "Measured: formation enthalpy -0.727 eV/atom.", "Measured: formation enthalpy -210.9 kJ/mol (298 K).", "Measured: volume 14.56 Å³/atom (diffraction)."], "notes_on_the_results": {"notes": ["Through its 3 F, Ag shares edges with 3 Ag, and corners with 9 Ag (Ag–F–Ag 75 to 180°).", "The relaxed crystal is itself among the listed phases, one from the Materials Project, and the Materials Project or the COD lists a sample in its space group.", "No lower state came from starting with parallel or opposed spins."]}, "run_times": {"relaxation_and_ground_state": ["r²SCAN single point, 9 runs: from 4 s (3 atoms, 243 k-points, spin-polarised) to 12 s (6 atoms, 432 k-points, spin-polarised, light settings) on 4 vCPUs (AMD EPYC), summing to 68 s.", "r²SCAN relaxation (3 atoms, 1,029 k-points, 5 steps): 8 s on 4 vCPUs (AMD EPYC).", "r²SCAN relaxation (3 atoms, 5,808 k-points, 6 steps): 13 s on 16 vCPUs (AMD EPYC).", "r²SCAN single point with band energies (3 atoms, 1,125 k-points, bands at 574 k-points): 9 s on 4 vCPUs (AMD EPYC).", "Together these used 9.1 vCPU-minutes."]}}